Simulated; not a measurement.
{"formula": "MgHgO2", "space_group": "C2/c", "property": "point defect", "of": {"defect": "O vacancy"}, "method": {"name": "r²SCAN supercell at one k-point, searched from several starting structures in PBEsol, corrected for its size, and set against HSE06's band edges", "program": "VASP 6.6.1, with our DFT code for the band edges and the permittivity, and pydefect 0.10.1 for the correction", "known_error": "Seven anion vacancies' levels were 0.6 eV from measured ones on average; formation energies were 0.5 eV off for Schottky and Frenkel pairs, nearly all in halides, and a like calculation of neutral oxygen vacancies was 0.8 eV off."}, "notes": ["Charges from +2 to 0 were calculated, in a supercell of 64 atoms whose images lie 10.0 Å apart. There, at one mean-value k-point, away from Γ, VASP relaxed five defect structures with PBEsol, and then, with r²SCAN, the best at each charge that the defect held. A relaxation stops, often at its first step in the second functional, once it is predicted to gain under 4 meV more in the first or 8 meV in the second, and that gain is counted. One that runs out of steps may have up to 50 meV left. The size correction (after Kumagai and Oba) uses a static permittivity of 8.8 to 11.8 by axis.", "The remaining notes are on the crystal's structure and ground state.", "The gap in r²SCAN is typically 20 to 30% too narrow, by our tests."], "caution": "Some of these results are doubtful; see the notes after them.", "values": {"stable_charges": null, "transition_levels": null, "formation_energy_with_fermi_level_at_valence_band_top_eV": null, "formation_energy_with_fermi_level_in_mid_gap_eV": null}, "structure": {"cell": {"a": 12.471, "b": 3.141, "c": 5.713, "beta": 111.36}, "sites": [["Mg", "4c", 0.25, 0.25, 0], ["Hg", "4a", 0, 0, 0], ["O", "8f", 0.1598, 0.2361, 0.5985]], "relaxed_in": "r²SCAN", "starting_structure": "a calculated one from the Alexandria database"}, "ground_state": {"method": "r²SCAN", "program": "our DFT code", "energy_above_hull_meV_per_atom": 48, "magnetic_order": "none"}, "notes_on_the_results": {"notes": ["The band edges are HSE06's, by our DFT code, 3.3 eV apart. Aligned by the mean electrostatic potential, HSE06's valence-band top lies 0.61 eV below r²SCAN's, and its conduction-band bottom 0.30 eV above r²SCAN's, whose gap is 2.39 eV with the supercell's settings. These values leave out spin–orbit coupling, which hardly changes the ground state's gap. Unless it is said below, a deep level stays put while those edges move, so its depth changes by that edge's shift.", "The defect's levels aren't settled, since at a charge of +2 the whole cell rearranged. Started from the same rearrangement, the perfect supercell falls by 1.22 eV in PBEsol, so at the search's rough settings the crystal itself isn't stable.", "The study goes on without counting those runs of the defect, so none of the numbers below is settled. That leaves no calculated state at a charge of +2, though one there may be stable. It may lie far lower, so any formation energy below may be far too high, and any charge beyond those that were calculated is a guess. As the Fermi level rises through the gap, the defect's charge goes from +1 to 0. (+1/0) lies 1.26 eV above the valence-band top and 2.04 eV below the conduction-band bottom.", "At a charge of +1, with one unpaired electron and 57% of the atoms' spin on one O and one Hg, its nearest Hg (at first 2.01 Å away) moves about 0.1 Å inwards, and its 3 nearest Mg (at first 2.09 to 2.16 Å away) move about 0.2 Å outwards. At a charge of 0, its nearest Hg (at first 2.01 Å away) moves about 0.35 Å inwards, and its 3 nearest Mg (at first 2.09 to 2.16 Å away) move about 0.15 Å outwards.", "Formation energy, not settled: 1.48 eV with the Fermi level in mid-gap (0.22 eV at the valence-band top and 1.48 eV at the conduction-band bottom), with a chemical potential, counted from the element at 0 K, of −0.81 eV for O, in equilibrium with elemental Hg and solid HgO from the Materials Project. By these energies the crystal can't form from O₂ at 1000 K and 1 bar (−1.10 eV for O), so, of the growths that its competing phases allow, the one that needs the least of that gas is taken, whether or not it is the best. These energies put the crystal 46 meV per atom above its competing phases of other formulas, so it is taken as level with them, which narrows the chemical potentials' range or fixes them.", "At a charge of +1 the defect can capture an electron from the conduction-band bottom, which frees 2.04 eV. Its luminescence isn't settled, since its levels aren't, so these numbers are only for information. The atoms then move, by 4.1 amu^½ Å in mass-weighted distance, and give 0.48 eV to phonons, so the emission peaks at 1.57 eV. Of that relaxation, 0.20 eV is the correction for the cell's size, mostly for the ions' polarisation beyond it. The motion and its forces are only those within the cell. By the forces that set off that motion, the phonons' mean energy is 40 meV, and so the Huang–Rhys factor is 12. That makes the band 0.33 eV wide at half its height in the cold, and 0.40 eV at 300 K. The two states' parabolas cross 1.3 eV up, which is the classical barrier to capture without light. Any error in HSE06's gap passes into these energies.", "At a charge of +2 at least one starting structure didn't settle, or rearranged the whole cell, and is left out. No run was made at a negative charge, since the search stops where PBEsol shows no level of the defect's own for more electrons, so such a state isn't ruled out.", "These further numbers aren't settled. A state at a charge of +2 isn't counted, since the whole cell rearranged. If it is counted, then by r²SCAN's own states, at +2, +1 and 0, (+2/0) lies 1.64 eV below the conduction-band bottom. A rearranged cell's energy may include the 1.22 eV that the perfect supercell gains too. The formation energy in mid-gap is then 1.45 eV, under the conditions of growth that favour the defect most.", "The remaining notes are on the crystal's structure and ground state.", "The crystal lies 48 meV per atom above another structure of this formula, one built by analogy with a form of CaHgO₂, in space group R-3m."]}, "run_times": {"this_property": ["Our DFT code, r²SCAN single point (8 atoms, 80 k-points): 8 s on 4 vCPUs (AMD EPYC).", "Our DFT code, HSE06 single point with band energies (8 atoms, 80 k-points, bands at 2 k-points): 36 s on 16 vCPUs (AMD EPYC).", "Our DFT code, r²SCAN single point with band energies (8 atoms, 225 k-points, bands at 4 k-points): 12 s on 4 vCPUs (AMD EPYC).", "Our DFT code, r²SCAN DFPT Γ-point phonons, permittivity and Born charges with their ground state (8 atoms, 160 k-points, further k-points of its own for the field's response): 24 s on 16 vCPUs (AMD EPYC).", "pydefect, finite-size charge corrections, 7 runs: 2 s each on 4 vCPUs, summing to 14 s.", "Its runs, timed or not, include those on the perfect crystal, and any on an element, but not those behind its hull of competing phases."]}}